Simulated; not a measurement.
{"formula": "La6SnS5", "space_group": "C2/m", "property": "relaxed structure and formation energy", "method": {"name": "r²SCAN+rVV10", "program": "dft"}, "notes": ["A learned potential took the relaxation's first steps, and DFT finished it. No distortion of lower symmetry was looked for, except any that an order of spins or orbitals brings, so the crystal may be unstable against one.", "The values with spin–orbit coupling rest on a further run, with no atom moved. All the others leave it out.", "The hull is built from a list of measured and predicted phases of these elements, in the same method. Most of those were relaxed by a learned potential and then loosely by DFT, which in a few left the potential's cell as it was.", "The states at the Fermi level are averaged over about 0.1 eV.", "A label such as La1 counts that element's sites, in the structure's order.", "The formation energy is relative to double hcp La, grey Sn and orthorhombic S₈.", "Our list of phases has no other structure of this formula, so none was compared."], "values": {"formation_energy_eV_per_atom": -2.181, "energy_above_hull_meV_per_atom": 31, "cohesive_energy_eV_per_atom": 5.87, "band_gap_eV": 0.0, "states_at_fermi_level_per_eV_per_atom": 0.43, "unenhanced_sommerfeld_coefficient_mJ_per_K2_per_mol_of_atoms": 1.02, "density_g_per_cm3": 5.71, "volume_Å3_per_atom": 26.96, "magnetic_order": "none", "formation_energy_with_spin_orbit_eV_per_atom": -2.182, "band_gap_with_spin_orbit_eV": 0.0, "states_at_fermi_level_with_spin_orbit_per_eV_per_atom": 0.43, "dimensions_of_bonding": 3, "is_polar": false, "nearest_neighbours_Å": {"La–S": 2.9, "La–Sn": 3.1}, "neighbours": {"La1": "5 S (1 at 2.90, 2 at 2.96 and 2 at 3.00 Å) and 1 Sn at 3.10 Å", "La2": "5 S at 2.94 to 3.01 Å and 1 Sn at 3.10 Å", "Sn": "6 La at 3.10 Å [octahedron]", "S1": "6 La (2 at 2.90 and 4 at 3.00 Å)", "S2": "6 La (2 at 2.99 and 4 at 3.00 Å)", "S3": "6 La (2 at 2.94, 2 at 2.96 and 2 at 3.01 Å)"}, "lowest_mixture_of_other_formulas": [{"formula": "LaS", "space_group": "Fm-3m", "share_of_atoms": 0.833, "formation_energy_eV_per_atom": -2.466, "structure_is_from": "the Materials Project"}, {"formula": "LaSn", "space_group": "Cmcm", "share_of_atoms": 0.167, "formation_energy_eV_per_atom": -0.943, "structure_is_from": "the Materials Project"}], "energy_above_that_mixture_meV_per_atom": 31}, "structure": {"cell": {"a": 7.346, "b": 12.731, "c": 7.341, "beta": 109.54}, "sites": [["La", "4i", 0.2596, 0, 0.7424], ["La", "8j", 0.241, 0.3275, 0.7413], ["Sn", "2a", 0, 0, 0], ["S", "2d", 0, 0.5, 0.5], ["S", "4g", 0, 0.3326, 0], ["S", "4h", 0, 0.1618, 0.5]], "relaxed_in": "r²SCAN+rVV10", "before_relaxation": {"source": "a calculated one from the Alexandria database", "space_group": "C2/m", "cell": {"a": 7.36, "b": 12.745, "c": 7.367, "beta": 109.51}, "sites": [["La", "4i", 0.2607, 0, 0.7422], ["La", "8j", 0.2403, 0.3266, 0.7409], ["Sn", "2a", 0, 0, 0], ["S", "2d", 0, 0.5, 0.5], ["S", "4g", 0, 0.3324, 0], ["S", "4h", 0, 0.1613, 0.5]]}}, "notes_on_the_results": {"notes": ["Through its 5 S, each La shares edges with 8 La, and corners with 9 La (La–S–La 94 to 180°). That count leaves out Sn.", "The relaxed crystal is itself among the listed phases, one from Alexandria.", "No lower state came from starting with parallel spins."], "on_the_method": {"known_error": "On compounds with a large volume per atom in our tests, it missed measured formation enthalpies by 0.06 eV per atom and volumes by 1.7% on average. Its competing phases and elements may have used any of our builds. Put on one zero, their energies agreed within 0.13 meV per atom in nine of ten, but about one magnetic run in fifty ended in another state."}}, "run_times": {"relaxation_and_ground_state": ["The learned potential PET-MAD, first guess at the structure, which DFT may not use (12 atoms): 10 s on 4 vCPUs (Intel Xeon).", "r²SCAN+rVV10 single point, 2 runs (12 atoms): 17 s (3×3×3 k-mesh, spin-polarised) and 18 s (96 k-points, light settings) on 4 vCPUs (AMD EPYC).", "r²SCAN+rVV10 single point, 3 runs (12 atoms): from 11 s (96 k-points, spin-polarised, light settings) to 16 s (256 k-points) on 16 vCPUs (AMD EPYC), summing to 41 s.", "r²SCAN+rVV10 relaxation, 2 runs (12 atoms): 14 s (5×5×5 k-mesh, 5 steps) and 23 s (256 k-points, 4 steps) on 16 vCPUs (AMD EPYC).", "r²SCAN+rVV10 single point with band energies (12 atoms, 135 k-points, bands at 241 k-points): 21 s on 16 vCPUs (AMD EPYC).", "r²SCAN+rVV10 single point with density of states (12 atoms, 4×4×4 k-mesh, 8×8×8 k-mesh for the density of states): 13 s on 16 vCPUs (AMD EPYC).", "r²SCAN+rVV10+SOC single point with density of states (12 atoms, 4×4×4 k-mesh, 8×8×8 k-mesh for the density of states): 61 s on 16 vCPUs (AMD EPYC).", "Together these used 49 vCPU-minutes."]}}